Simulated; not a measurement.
{"fragment": "C", "formula": "C", "face": "CsCl-type RuSi(110)", "about": "Part of a network of reactions for the thermal atomic layer deposition of RuSi on itself. The slab was cut from the crystal at rev-vdW-DF2's lattice (a = 2.931 Å), and is 6.3 Å thick, with its lowest 50% of atoms held and Ru and Si outermost. In rev-vdW-DF2 it had the lowest surface energy of 8 endings of 5 low-index faces that aren't polar, each in its smallest cell, at chemical potentials midway between those of the film's equilibria with its two neighbouring solids. In rev-vdW-DF2's tests of this slab with Cl, CO and an adatom, a finer k-mesh than the energies' moved an energy of adsorption by up to 0.03 eV (1.5%), a wider cell (where the site was the same) by 0.02 eV (1.1%), and more held layers by 0.04 eV (2.2%), where the percentages are of those energies' mean size. The film is taken to be this form of the crystal, though it may grow in another, or be amorphous.", "method": "Plane-wave PAW DFT. rev-vdW-DF2 made the structures and vibrations, from starts that learned potentials proposed, and r²SCAN+rVV10, optB88-vdW and RPBE are single points on those structures. optB88-vdW is close kin to rev-vdW-DF2, so their agreement shows little, and RPBE has no dispersion, so it binds large fragments too weakly. A star marks what is adsorbed. Each fragment is alone in its cell on a clean face, where a film that grows is crowded and rough. Energies are electronic, with no zero-point energy unless they say so. The slab is Ru32Si32, with its lowest 32 atoms held, in a cell of 0.97 nm² by 20 Å, with a dipole correction. Its k-mesh is 2×2 shifted for structures and 3×3 for energies, which are extrapolated from a Gaussian smearing of 0.2 eV. Each energy had a search for lower electronic states. rev-vdW-DF2's also tested for a magnet, and the other methods have spin only where it found one. Free molecules and solids were relaxed in rev-vdW-DF2 too, in cells and meshes of their own, and each method has one cutoff for them and the slab. Atoms count as bonded within 1.22 times the sum of their covalent radii plus 0.1 Å, and hollows of different stacking aren't told apart. Wavenumbers are with the slab held still, so by the reduced mass the stretch of a bond to one of its atoms is too low, by up to about half where that atom is much the lighter.", "search": "The learned potential PET-MAD relaxed 32 starts, which were made by docking it at random sites. Another learned potential relaxed 48 more starts. DFT relaxed 2 of the proposed structures.", "known_errors": ["Against 9 binding energies of H, O and small molecules on Ru, Rh and Ir, derived from measurements, the mean absolute error was 0.33 eV (29% of the mean size) in rev-vdW-DF2, 0.49 (43%) in r²SCAN+rVV10, 0.33 (29%) in optB88-vdW and 0.29 (25%) in RPBE. In rev-vdW-DF2, all of them were too strong. RPBE's error is mostly that of NH₃ and two alkanes, which it binds too weakly or not at all. In rev-vdW-DF2, 7 differences between them of over 0.2 eV (0.61 on average) were 25% off, and 100% had the right sign. So rev-vdW-DF2 missed our pass mark (0.2 eV and 25%, with differences under 50% off and 85% right in sign). Trends between faces are barely tested. No measured case had a halogen, a precursor or a large ligand, or was on Mo or a compound.", "A random 75 early fragments were searched again, about three times as hard and from another seed. In rev-vdW-DF2 that found a state over 0.1 eV lower (3% of a mean formation energy) in 6 of them, by at most 0.8 eV. The larger ones among them had had about 50 to 65 starts on PET-MAD, where later ones have 112."], "formation_energy_eV": {"reaction": "CH4(g) → C* + 2 H2(g)", "rev-vdW-DF2": 2.18, "r²SCAN+rVV10": 2.3, "optB88-vdW": 2.19, "RPBE": 2.74, "range": "0.56 eV, 24% of their mean size (0.12 eV without RPBE)", "signs": "agree"}, "in_rev-vdW-DF2": {"bonded": "C to 3 Ru and 2 Si", "bonds_to_the_slab_Å": {"C1–Si(s)": [1.82, 1.82], "C1–Ru(s)": [2.17, 2.17, 2.19]}, "bader_charge_e": -1.91, "work_function_eV": {"clean": 5.14, "with_it": 5.11}, "d_band_centre_of_the_bonded_atoms_when_clean_eV": -1.43, "largest_move_of_a_slab_atom_Å": 0.38, "wavenumbers_cm-1": "358 499 859", "poses_and_their_eV_above_it_on_the_structures_mesh": [["C to 3 Ru and 2 Si", 0.0], ["C to 2 Ru and 1 Si", 0.22]], "structure_Å": "C1 0.00 0.00 0.01; Ru(s) 0.00 0.00 -2.18; Si(s) -1.05 -1.48 0.15; Si(s) 1.05 1.48 0.15; Ru(s) -1.76 1.25 -0.18; Ru(s) 1.77 -1.25 -0.18"}, "run_times": ["a search for a fragment's poses with the learned potential PET-MAD (65 atoms): 48 s on 16 vCPUs (AMD EPYC).", "relaxations with a learned potential, and not DFT (65 atoms): 3 s on one shared H100.", "rev-vdW-DF2 relaxation of a slab, 3 runs (64 to 65 atoms): 22 to 64 s each on 16 vCPUs (AMD EPYC).", "rev-vdW-DF2 single point on a slab, with a search for lower electronic states, 3 runs (64 to 65 atoms): 17 to 241 s each on 16 vCPUs (AMD EPYC, Intel Xeon).", "r²SCAN+rVV10 single point on a slab, with a search for lower electronic states, 2 runs (64 to 65 atoms): 101 to 117 s each on 16 vCPUs (AMD EPYC, Intel Xeon).", "optB88-vdW single point on a slab, with a search for lower electronic states, 2 runs (64 to 65 atoms): 28 to 37 s each on 16 vCPUs (AMD EPYC).", "RPBE single point on a slab, with a search for lower electronic states, 2 runs (64 to 65 atoms): 24 to 29 s each on 16 vCPUs (AMD EPYC).", "rev-vdW-DF2 force constants of an adsorbate by finite differences in the DFT code (65 atoms): 80 s on 16 vCPUs (AMD EPYC)."]}